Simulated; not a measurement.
{"series": "Hyperfine couplings: added H atoms in amorphous In–Zn oxide (In:Zn = 1:3)", "what_changes": "the site", "about": "These values are gathered from the members' own records, and the series may have further members that aren't given here. A pair of members is compared in the methods that have both. The methods disagree on it if two put it in opposite orders, each by more than any stated margin, and it's otherwise too close to tell if one is within that margin. Signs are counted likewise. A percentage is null where the mean size is within the margin. Agreement between methods doesn't show that they're right.", "quantities": [{"quantity": "the standard deviation of the whole ESR pattern at charge 0 (with a neutral H atom or a hole on O), in mT", "methods_and_checks": ["Plane-wave PAW DFT in VASP 6.6.1, with the potentials In_d, Ga_d_GW, Zn, O and H, at 450 eV, in a periodic amorphous cell of about 72 metal atoms, made self-consistent at the one k-point (¼, ¼, ¼). Each run begins with a rough one in PBEsol, which in a charged cell gives a BRMIX warning, as it starts from neutral atoms. Every run is a single point at a structure that r²SCAN relaxed in our DFT code, in a cell that a learned potential had quenched. A defect's structure is a minimum from a search about one site. It needn't be the lowest there, nor its charge the stable one. The cell has one defect for about 100 O, and a uniform background cancels any charge. Its O are matched to the perfect film's by the least movement, which also names any vacant site, and a distance from the defect is from the nearest of that site and its H. r²SCAN and LAK are meta-GGAs, and HSE06 is a screened hybrid. A hyperfine coupling, as ESR or ENDOR sees it, is between the cell's one unpaired electron and a nucleus, with the atoms at rest, scalar relativity and no spin–orbit coupling. It has an isotropic (Fermi contact) part and a dipolar one, and its principal values include both. The core's polarisation is included for O, and left out for the metals. The nuclear g-factors are 5.586 for ¹H, −0.758 for ¹⁷O, 1.231 for ¹¹⁵In, 1.344 for ⁶⁹Ga and 0.350 for ⁶⁷Zn, from PySCF's table. An atom's spin is that within its own sphere, so the atoms' spins add up to less than one, and H's small sphere holds only about 37% of a neutral H atom's. The spread is the share of the atoms over which the spin lies, by the participation ratio of their spins' sizes. The pattern's standard deviation is that in field of all the ESR lines together, resolved splittings included, from the couplings of all the cell's In, Ga and H, taken as those isotopes, over all directions, at a g of 2 and in a much greater field. It isn't one line's width, and where one nucleus gives most of it, ESR may see separate lines. In, Ga and Zn count as bonded to O within 2.65, 2.35 and 2.5 Å, and to H within 2.45, 2.2 and 2.25, and H to O within 1.3. Such a form is almost never the stable one, and many sites have none. Of about 2,100, 99% lay over the mean of the two neighbouring charges in HSE06, and a neutral H atom by 1.7 to 3.2 eV. In eight small radicals in r²SCAN, each element's largest principal values were on average within 3% of those of PySCF with all electrons. In another, whose spin lies in a p orbital of O, r²SCAN's isotropic part there was 50% too large, and HSE06's 4%. At a Zn with spin in its d shell, the core's term that is left out can exceed the isotropic coupling. In six defects' cells in r²SCAN, four k-points moved the largest isotropic coupling by at most 3%, though in three the gap closed, so a larger cell, which wasn't tried, might not hold the electron so. LAK's and HSE06's values are at r²SCAN's structure, and would differ at their own. No second code has repeated a film. Against the largest principal values at ten nuclei, of interstitial Zn in ZnSe, H in CaF₂, muonium in MgO and the radicals ZnH, GaO and InO, HSE06's median miss was 5%, with eight within 30%, which passes our bars of 15% and three quarters. r²SCAN's was 5%, and LAK's 6%. But the only Ga and In among them, in GaO and InO, were 46 and 68% too small in HSE06, 30 and 44% in r²SCAN, and 10 and 12% in LAK. We found no measured coupling of a vacancy, or in a film."], "members": [{"member": "cell 1, site 91", "note": "Its form relaxes to another structure in HSE06, and ionises."}, {"member": "cell 1, site 94", "note": "Its form relaxes to another structure in HSE06, and ionises."}, {"member": "cell 2, site 122", "note": "Its form relaxes to another structure in HSE06, and ionises.", "r²SCAN": 14.5, "LAK": 14.5, "HSE06": 16.4}, {"member": "cell 3, site 128", "note": "Its form relaxes to another structure in HSE06."}, {"member": "cell 3, site 134", "note": "Its form relaxes to another structure in HSE06, and ionises."}, {"member": "cell 4, site 100", "r²SCAN": 20.0, "LAK": 20.2, "HSE06": 20.6}, {"member": "cell 4, site 77", "note": "Its form relaxes to another structure in HSE06, and ionises.", "r²SCAN": 14.3, "LAK": 14.1, "HSE06": 16.6}, {"member": "cell 5, site 138", "note": "Its form relaxes to another structure in HSE06, and ionises.", "r²SCAN": 16.3, "LAK": 16.3, "HSE06": 17.8}, {"member": "cell 6, site 104", "note": "Its form relaxes to another structure in HSE06, and ionises.", "r²SCAN": 18.4, "LAK": 17.4, "HSE06": 23.1}, {"member": "cell 6, site 146", "note": "Its form relaxes to another structure in HSE06.", "r²SCAN": 9.0, "LAK": 9.6, "HSE06": 11.1}, {"member": "cell 7, site 129", "note": "Its form relaxes to another structure in HSE06, and ionises.", "r²SCAN": 15.1, "LAK": 15.1, "HSE06": 16.9}]}, {"quantity": "¹H's isotropic coupling at an H that isn't a hydroxyl's at charge 0 (with a neutral H atom or a hole on O), in MHz", "methods_and_checks": ["Plane-wave PAW DFT in VASP 6.6.1, with the potentials In_d, Ga_d_GW, Zn, O and H, at 450 eV, in a periodic amorphous cell of about 72 metal atoms, made self-consistent at the one k-point (¼, ¼, ¼). Each run begins with a rough one in PBEsol, which in a charged cell gives a BRMIX warning, as it starts from neutral atoms. Every run is a single point at a structure that r²SCAN relaxed in our DFT code, in a cell that a learned potential had quenched. A defect's structure is a minimum from a search about one site. It needn't be the lowest there, nor its charge the stable one. The cell has one defect for about 100 O, and a uniform background cancels any charge. Its O are matched to the perfect film's by the least movement, which also names any vacant site, and a distance from the defect is from the nearest of that site and its H. r²SCAN and LAK are meta-GGAs, and HSE06 is a screened hybrid. A hyperfine coupling, as ESR or ENDOR sees it, is between the cell's one unpaired electron and a nucleus, with the atoms at rest, scalar relativity and no spin–orbit coupling. It has an isotropic (Fermi contact) part and a dipolar one, and its principal values include both. The core's polarisation is included for O, and left out for the metals. The nuclear g-factors are 5.586 for ¹H, −0.758 for ¹⁷O, 1.231 for ¹¹⁵In, 1.344 for ⁶⁹Ga and 0.350 for ⁶⁷Zn, from PySCF's table. An atom's spin is that within its own sphere, so the atoms' spins add up to less than one, and H's small sphere holds only about 37% of a neutral H atom's. The spread is the share of the atoms over which the spin lies, by the participation ratio of their spins' sizes. The pattern's standard deviation is that in field of all the ESR lines together, resolved splittings included, from the couplings of all the cell's In, Ga and H, taken as those isotopes, over all directions, at a g of 2 and in a much greater field. It isn't one line's width, and where one nucleus gives most of it, ESR may see separate lines. In, Ga and Zn count as bonded to O within 2.65, 2.35 and 2.5 Å, and to H within 2.45, 2.2 and 2.25, and H to O within 1.3. Such a form is almost never the stable one, and many sites have none. Of about 2,100, 99% lay over the mean of the two neighbouring charges in HSE06, and a neutral H atom by 1.7 to 3.2 eV. In eight small radicals in r²SCAN, each element's largest principal values were on average within 3% of those of PySCF with all electrons. In another, whose spin lies in a p orbital of O, r²SCAN's isotropic part there was 50% too large, and HSE06's 4%. At a Zn with spin in its d shell, the core's term that is left out can exceed the isotropic coupling. In six defects' cells in r²SCAN, four k-points moved the largest isotropic coupling by at most 3%, though in three the gap closed, so a larger cell, which wasn't tried, might not hold the electron so. LAK's and HSE06's values are at r²SCAN's structure, and would differ at their own. No second code has repeated a film. Against the largest principal values at ten nuclei, of interstitial Zn in ZnSe, H in CaF₂, muonium in MgO and the radicals ZnH, GaO and InO, HSE06's median miss was 5%, with eight within 30%, which passes our bars of 15% and three quarters. r²SCAN's was 5%, and LAK's 6%. But the only Ga and In among them, in GaO and InO, were 46 and 68% too small in HSE06, 30 and 44% in r²SCAN, and 10 and 12% in LAK. We found no measured coupling of a vacancy, or in a film."], "members": [{"note": "Its form relaxes to another structure in HSE06, and ionises."}, {"note": "Its form relaxes to another structure in HSE06, and ionises."}, {"note": "Its form relaxes to another structure in HSE06, and ionises.", "r²SCAN": 760.0, "LAK": 754.0, "HSE06": 873.0}, {"note": "Its form relaxes to another structure in HSE06."}, {"note": "Its form relaxes to another structure in HSE06, and ionises."}, {"r²SCAN": 1071.0, "LAK": 1071.0, "HSE06": 1116.0}, {"note": "Its form relaxes to another structure in HSE06, and ionises.", "r²SCAN": 783.0, "LAK": 763.0, "HSE06": 920.0}, {"note": "Its form relaxes to another structure in HSE06, and ionises.", "r²SCAN": 877.0, "LAK": 874.0, "HSE06": 972.0}, {"note": "Its form relaxes to another structure in HSE06, and ionises.", "LAK": 648.0, "HSE06": 776.0}, {"note": "Its form relaxes to another structure in HSE06.", "r²SCAN": 311.0, "LAK": 295.0, "HSE06": 427.0}, {"note": "Its form relaxes to another structure in HSE06, and ionises.", "r²SCAN": 805.0, "HSE06": 905.0}]}, {"quantity": "⁶⁷Zn's isotropic coupling at the metal with the most spin at charge 0 (with a neutral H atom or a hole on O), in MHz", "methods_and_checks": ["Plane-wave PAW DFT in VASP 6.6.1, with the potentials In_d, Ga_d_GW, Zn, O and H, at 450 eV, in a periodic amorphous cell of about 72 metal atoms, made self-consistent at the one k-point (¼, ¼, ¼). Each run begins with a rough one in PBEsol, which in a charged cell gives a BRMIX warning, as it starts from neutral atoms. Every run is a single point at a structure that r²SCAN relaxed in our DFT code, in a cell that a learned potential had quenched. A defect's structure is a minimum from a search about one site. It needn't be the lowest there, nor its charge the stable one. The cell has one defect for about 100 O, and a uniform background cancels any charge. Its O are matched to the perfect film's by the least movement, which also names any vacant site, and a distance from the defect is from the nearest of that site and its H. r²SCAN and LAK are meta-GGAs, and HSE06 is a screened hybrid. A hyperfine coupling, as ESR or ENDOR sees it, is between the cell's one unpaired electron and a nucleus, with the atoms at rest, scalar relativity and no spin–orbit coupling. It has an isotropic (Fermi contact) part and a dipolar one, and its principal values include both. The core's polarisation is included for O, and left out for the metals. The nuclear g-factors are 5.586 for ¹H, −0.758 for ¹⁷O, 1.231 for ¹¹⁵In, 1.344 for ⁶⁹Ga and 0.350 for ⁶⁷Zn, from PySCF's table. An atom's spin is that within its own sphere, so the atoms' spins add up to less than one, and H's small sphere holds only about 37% of a neutral H atom's. The spread is the share of the atoms over which the spin lies, by the participation ratio of their spins' sizes. The pattern's standard deviation is that in field of all the ESR lines together, resolved splittings included, from the couplings of all the cell's In, Ga and H, taken as those isotopes, over all directions, at a g of 2 and in a much greater field. It isn't one line's width, and where one nucleus gives most of it, ESR may see separate lines. In, Ga and Zn count as bonded to O within 2.65, 2.35 and 2.5 Å, and to H within 2.45, 2.2 and 2.25, and H to O within 1.3. Such a form is almost never the stable one, and many sites have none. Of about 2,100, 99% lay over the mean of the two neighbouring charges in HSE06, and a neutral H atom by 1.7 to 3.2 eV. In eight small radicals in r²SCAN, each element's largest principal values were on average within 3% of those of PySCF with all electrons. In another, whose spin lies in a p orbital of O, r²SCAN's isotropic part there was 50% too large, and HSE06's 4%. At a Zn with spin in its d shell, the core's term that is left out can exceed the isotropic coupling. In six defects' cells in r²SCAN, four k-points moved the largest isotropic coupling by at most 3%, though in three the gap closed, so a larger cell, which wasn't tried, might not hold the electron so. LAK's and HSE06's values are at r²SCAN's structure, and would differ at their own. No second code has repeated a film. Against the largest principal values at ten nuclei, of interstitial Zn in ZnSe, H in CaF₂, muonium in MgO and the radicals ZnH, GaO and InO, HSE06's median miss was 5%, with eight within 30%, which passes our bars of 15% and three quarters. r²SCAN's was 5%, and LAK's 6%. But the only Ga and In among them, in GaO and InO, were 46 and 68% too small in HSE06, 30 and 44% in r²SCAN, and 10 and 12% in LAK. We found no measured coupling of a vacancy, or in a film."], "members": [{"member": "cell 1, site 91, Zn 47 (4 O and 1 H)", "note": "Its form relaxes to another structure in HSE06, and ionises."}, {"member": "cell 1, site 94, Zn 46 (4 O and 1 H)", "note": "Its form relaxes to another structure in HSE06, and ionises."}, {"member": "cell 2, site 122, Zn 28 (5 O and 1 H)", "note": "Its form relaxes to another structure in HSE06, and ionises.", "LAK": -44.0}, {"note": "Its form relaxes to another structure in HSE06."}, {"note": "Its form relaxes to another structure in HSE06, and ionises."}, {"member": "cell 4, site 100, Zn 18 (5 O and 1 H)", "r²SCAN": -27.0, "LAK": -26.0, "HSE06": -21.0}, {"member": "cell 4, site 77, Zn 20 (4 O and 1 H)", "note": "Its form relaxes to another structure in HSE06, and ionises.", "r²SCAN": -44.0, "LAK": -45.0, "HSE06": -41.0}, {"member": "cell 5, site 138, Zn 31 (4 O and 1 H)", "note": "Its form relaxes to another structure in HSE06, and ionises.", "r²SCAN": -38.0, "LAK": -42.0, "HSE06": -30.0}, {"member": "cell 6, site 104, Zn 49 (3 O and 1 H)", "note": "Its form relaxes to another structure in HSE06, and ionises.", "r²SCAN": -31.0, "LAK": -31.0, "HSE06": -36.0}, {"member": "cell 6, site 146, Zn 67 (3 O and 1 H)", "note": "Its form relaxes to another structure in HSE06.", "r²SCAN": -64.0, "LAK": -60.0}, {"member": "cell 7, site 129, Zn 36 (4 O and 1 H)", "note": "Its form relaxes to another structure in HSE06, and ionises.", "r²SCAN": -4.0, "LAK": -8.0, "HSE06": -3.0}]}]}